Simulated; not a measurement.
{"formula": "C6H12O2", "space_group": "P-1", "property": "doping limits", "method": {"name": "r²SCAN+rVV10 supercells of the charged native defects, at one k-point, corrected for their size, and set against HSE06's band edges", "program": "VASP 6.6.1, with our DFT code for the band edges and the permittivity, and pydefect 0.10.1 for the correction", "known_error": "Where two crystals' limits differed by 0.75 eV or more, the one with the lower value had reached the higher measured carrier density in 26 of 26 p-type pairs, mostly against three oxides, and 36 of 47 n-type ones, and in wide gaps the limits can be too hopeful by 0.7 eV or more."}, "notes": ["A limit is the Fermi level at which the first of these native defects costs nothing, and says nothing of whether a dopant dissolves or is shallow.", "The remaining notes are on the crystal's structure and ground state.", "In a crystal of molecules, the gap in r²SCAN+rVV10 was typically 35 to 45% narrower than by G₀W₀ in our tests."], "caution": "Some of these results are doubtful; see the notes after them.", "structure": {"cell": {"a": 4.697, "b": 7.407, "c": 9.674, "alpha": 100.47, "beta": 95.2, "gamma": 98.62}, "sites": [["C", "2i", 0.0385, 0.3184, 0.1473], ["C", "2i", 0.0726, 0.5388, 0.7459], ["C", "2i", 0.1604, 0.5754, 0.3672], ["C", "2i", 0.2009, 0.7831, 0.9696], ["C", "2i", 0.2587, 0.064, 0.6949], ["C", "2i", 0.4275, 0.1916, 0.617], ["H", "2i", 0.0715, 0.6615, 0.451], ["H", "2i", 0.1267, 0.8893, 0.0451], ["H", "2i", 0.0375, 0.0189, 0.6427], ["H", "2i", 0.1287, 0.2196, 0.2031], ["H", "2i", 0.1777, 0.4454, 0.8015], ["H", "2i", 0.2404, 0.61, 0.6933], ["H", "2i", 0.2183, 0.3886, 0.1014], ["H", "2i", 0.2626, 0.1288, 0.8057], ["H", "2i", 0.2816, 0.686, 0.0297], ["H", "2i", 0.2912, 0.487, 0.4146], ["H", "2i", 0.3842, 0.8516, 0.9255], ["H", "2i", 0.3632, 0.9411, 0.6905], ["O", "2i", 0.3467, 0.6984, 0.2997], ["O", "2i", 0.3732, 0.1954, 0.4923]], "relaxed_in": "r²SCAN+rVV10", "starting_structure": "a measured one from the Crystallography Open Database"}, "values": {"host_band_gap_eV": 7.12, "p_type_limit_above_valence_band_eV": null, "n_type_limit_below_conduction_band_eV": null, "growth_for_these_limits": "the only one that competing phases leave"}, "ground_state": {"method": "r²SCAN+rVV10", "program": "our DFT code", "energy_above_hull_meV_per_atom": 97, "magnetic_order": "none"}, "notes_on_the_results": {"notes": ["The limits are from vacancies of C, H and O; interstitial C, H and O; the antisites C on H, C on O, H on C, H on O, O on C and O on H. Of the sites of C and H, only three each were calculated. Net charges are in brackets, with any spin. The elements' usual charges are no guide here, so each is taken with its electrons paired at growing charges of both signs, up to one that is too great for it, and beyond 4 only as far as its ions' full charges lead. Unpaired electrons are tried where one of those states has a level for them. A listed state needn't be the defect's stable one anywhere in the gap, and at a high charge may include carriers that the host traps beside it. A defect that rebuilds its bonds in a way that wasn't calculated may cost less, which would make a limit too hopeful. The supercell has 120 atoms, and its images lie 9.3 Å apart. There, at one mean-value k-point, away from Γ, VASP relaxed 249 defect structures with PBEsol, and then, with r²SCAN+rVV10, each defect's best at each charge that it held. A relaxation stops, often at its first step in the second functional, once it is predicted to gain under 4 meV more in the first or 8 meV in the second, and that gain is counted. One that runs out of steps may have up to 50 meV left. The size correction (after Kumagai and Oba) uses a static permittivity of 2.5 to 2.9 by axis.", "Aligned by the mean electrostatic potential, HSE06's valence-band top lies 0.86 eV below r²SCAN+rVV10's, and its conduction-band bottom 0.53 eV above r²SCAN+rVV10's, whose gap is 5.73 eV with the supercell's settings. HSE06 can make a gap this wide too narrow, and both limits too hopeful. In our tests the limits were up to 0.7 eV too hopeful in main-group oxides and nitrides, and the gaps fell shortest in salts, while those of titanates and a tantalate were about right. The chemical potentials are bounded by the crystal's competing phases, calculated in our DFT code with r²SCAN+rVV10 at 0 K, and by H₂ and O₂ at 1000 K and 1 bar, with free energies from CODATA and the NIST-JANAF tables. Any lower form of its own formula is ignored. These energies put the crystal 97 meV per atom above its competing phases of other formulas, so it is taken as level with them, which narrows the chemical potentials' range or fixes them. No growth is in equilibrium with so unstable a crystal. Its own atoms' chemical potentials are on average 0.10 eV higher than those that are used, and one element's may be many times that, which could shift a limit either way.", "p-type limit: not settled, since the atoms didn't settle around one form of H on C (+), which might pin first. The structures that did settle put it at 1.69 eV or more, counted from the valence-band top into the gap. With the Fermi level at that value, H on O (+) costs nothing. This is with chemical potentials, counted from the elements at 0 K, of 0.00 eV for C, −0.32 eV for H and −2.56 eV for O, in equilibrium with elemental C, solid CH₄ from the Materials Project and solid H₂O from the Materials Project. By these energies the crystal can't form from H₂ and O₂ at 1000 K and 1 bar (−0.71 eV for H and −1.10 eV for O).", "In that growth, with the Fermi level at the valence-band top, the formation energies, in the order in which the donors would pin it, are −1.69 eV for H on O (+), −1.52 eV for interstitial H (+), −0.95 eV for the O vacancy (2+), −0.39 eV for H on C (+), −0.15 eV for O on C (2+), 0.01 eV for the H vacancy (+), 0.07 eV for the O vacancy (+, spin 1/2), 0.60 eV for interstitial C (2+), 0.60 eV for interstitial C (+, spin 1/2), 0.79 eV for O on H (+), 2.19 eV for O on C (+, spin 1/2), 5.67 eV for interstitial O (2+) and 3.90 eV for interstitial O (+, spin 1/2). Where a defect costs more at a greater charge, by these energies it never takes that charge with the Fermi level in the gap. For the C vacancy (2+), a lower form of interstitial C (2+), interstitial H (3+), a lower form of interstitial O (2+), C on H (+), C on H (3+), C on O (2+), H on C (3+), H on C (5+) and a lower form of O on H (+) there is only a rough estimate from PBEsol, by which each would pin the Fermi level later. H on O (+) has 1 C at 1.09 Å, where O had 2 C at 1.34 to 1.45 Å (of which 1 C is now 2.72 Å away), and lies 0.5 Å off the site, and one O atom has moved 1.2 Å off its site.", "n-type limit: not settled, since the atoms didn't settle around one form of H on O (−), which might pin first. The structures that did settle put it at 1.13 eV or more, counted from the conduction-band bottom into the gap. With the Fermi level at that value, the H vacancy (−) costs nothing. This is in the same growth.", "In that growth, with the Fermi level at the conduction-band bottom, the formation energies, in the order in which the acceptors would pin it, are −1.13 eV for the H vacancy (−), −1.01 eV for H on C (−), −0.91 eV for interstitial H (−), −0.59 eV for interstitial C (−, spin 1/2), −0.20 eV for interstitial C (2−), −0.09 eV for O on H (−), 0.60 eV for O on C (2−), 0.43 eV for H on O (−), 2.03 eV for H on C (3−) and 2.28 eV for O on C (−, spin 1/2). Where a defect costs more at a greater charge, by these energies it never takes that charge with the Fermi level in the gap. For the C vacancy (2−), the H vacancy (2−), the O vacancy (2−), a lower form of interstitial C (2−), interstitial O (2−), C on H (−), C on H (3−), C on O (2−), a lower form of H on C (3−) and H on C (2−) there is only a rough estimate from PBEsol, by which each would pin the Fermi level later. Around the H vacancy (−), one C atom nearby moves 1.2 Å towards the site, and then has 2 H at 1.08 Å, while 2 other C atoms move 0.7 Å.", "The C vacancy (4+), the H vacancy (3+), the H vacancy (2+), the O vacancy (4+), the O vacancy (3+), interstitial C (4+), interstitial O (4+), C on O (4+), H on O (3+), H on O (2+), O on C (4+), O on H (3+) and O on H (2+) are left out, since each doesn't hold that charge here, and takes electrons from the valence band or from distant atoms. The C vacancy (4−), the H vacancy (3−), the O vacancy (4−), interstitial C (4−), interstitial H (3−), interstitial H (2−), interstitial O (4−), C on H (5−), C on O (4−), H on O (3−), H on O (2−), O on C (4−), O on H (3−) and O on H (2−) are left out, since each doesn't hold that charge here, and gives electrons to the conduction band or to distant atoms. Whether a defect holds a charge was tested only in PBEsol or r²SCAN, so a state that is left out might be held with the Fermi level between r²SCAN's band edge and HSE06's. One of the runs for each of the C vacancy (2+), interstitial C (2+), C on H (3+), H on O (3+) and O on C (4+) gave no usable energy, so a cheaper form may have been missed.", "The remaining notes are on the crystal's structure and ground state.", "Its volume ends 8% smaller than in the measured structure from which it began. The calculation leaves out thermal and zero-point expansion.", "Another structure of this formula, a measured one (COD 4502413) in space group P2_1/c, made of separate C₆H₁₂O₂ molecules whose atoms are bonded differently, lies 6 meV per atom below the crystal."]}, "run_times": {"this_property": ["Our DFT code, r²SCAN single point, 2 runs (40 atoms): 5 s (30 k-points) and 6 s (140 k-points) on 16 vCPUs (AMD EPYC).", "Our DFT code, r²SCAN single point with band energies, 3 runs (40 atoms): from 8 s (30 k-points, bands at 138 k-points) to 11 s (72 k-points, bands at 4 k-points) on 16 vCPUs, summing to 27 s.", "Our DFT code, HSE06 single point with band energies (40 atoms, 20 k-points, bands at 4 k-points): 3.4 min on 16 vCPUs (Intel Xeon).", "Our DFT code, r²SCAN DFPT Γ-point phonons, permittivity and Born charges with their ground state (40 atoms, 30 k-points, further k-points of its own for the field's response): 73 s on 16 vCPUs (Intel Xeon).", "pydefect, finite-size charge corrections, 265 runs: 2 to 4 s each on 4 vCPUs, summing to 9.2 min.", "Our DFT code, r²SCAN DFPT permittivity and Born charges with their ground state (40 atoms, 30 k-points, further k-points of its own for the field's response): 21 s on 16 vCPUs (Intel Xeon).", "Our DFT code, RPA@r²SCAN dielectric matrix at one q-point with its ground state (40 atoms, 2 k-points, 1,355 empty bands, 150 eV screening cutoff): 32 s on 16 vCPUs (Intel Xeon).", "Our DFT code, DD-RSH-CAM single point (40 atoms, 20 k-points): 1.9 min on 16 vCPUs (AMD EPYC).", "Our DFT code, DD-RSH-CAM's screened stand-in single point with band energies (40 atoms, 20 k-points, bands at 4 k-points): 78 s on 16 vCPUs (AMD EPYC).", "Its runs, timed or not, include those on the perfect crystal, and any on an element, but not those behind its hull of competing phases."]}}